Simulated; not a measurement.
{"formula": "YAgAu", "space_group": "P4/nmm", "property": "optical response and colour of a metal", "method": {"name": "r²SCAN", "program": "dft", "known_error": "In our tests on 21 metals, its reflectance near 633 nm missed the measured one by 4 percentage points in the median, but by 19 to 28 in copper, TiN and AuAl₂, and in an earlier test by 38 in VN."}, "notes": ["The spectrum is that of independent particles, without local fields or spin–orbit coupling. The free electrons' damping isn't calculated, but taken as 0.1 eV. The transitions between bands are smeared by 0.1 eV, and their lifetimes, which would smooth peaks and dips, are left out.", "A reflectance is a flat surface's at normal incidence, and the colour is that of its mirror reflection in daylight. They and ε are means over polarisations. The film is free-standing and has that mean ε, and the sunlight is AM1.5G. The sphere is far smaller than the wavelength, and a value for a range is a mean over photon energy.", "r²SCAN puts the filled d bands of Ag and Au too high, so any transitions from them begin too low, in a true metal by some tenths of an eV.", "The lowest plasmon is taken as the first energy at which ε₁ rises through zero with an ε₂ under 2, or under 5 if that zero is sharp. The strongest peak of energy loss can lie far higher. Over 8 eV ε₁ often grazes zero, so the plasmon can be many eV wide, and another zero could have counted. Its energy hasn't been tested against measurement."], "caution": "The crystal's structure or ground state is in some doubt; see the notes after the results.", "structure": {"origin_choice": 2, "cell": {"a": 3.739, "c": 9.083}, "sites": [["Y", "2c", 0.25, 0.25, 0.2399], ["Ag", "2c", 0.25, 0.25, 0.5742], ["Au", "2c", 0.25, 0.25, 0.908]], "relaxed_in": "r²SCAN", "starting_structure": "a calculated one from the Open Quantum Materials Database"}, "values": {"unscreened_plasma_energy_of_free_electrons_eV": 4.33, "least_unscreened_plasma_energy_over_polarisations_eV": 3.91, "polarisation_of_plasmon_and_onset": "across c", "lowest_plasmon_eV": 10.53, "interband_onset_eV": null, "reflectance_percent": {"450 nm": 52, "550 nm": 50, "633 nm": 49, "650 nm": 49}, "permittivity_at_633_nm": {"ε1": 2.8, "ε2": 17}, "interband_ε2": {"0.5 eV": 29, "0.75 eV": 11, "1 eV": 9.8, "1.25 eV": 14, "1.5 eV": 23, "2 eV": 17, "3 eV": 10, "5 eV": 7.2}, "colour_CIELAB": {"L*": 76, "a*": 0, "b*": -2, "C*": 2}, "sunlight_absorbed_by_an_opaque_piece_percent": 48, "daylight_through_a_10_nm_film_percent": 26, "width_of_hyperbolic_range_eV": 0.0, "absorption_of_a_small_sphere_in_water_um2_per_um3": {"400 to 700 nm": 17, "700 to 1350 nm": 7.0}, "mean_interband_ε2_from_800_to_2500_nm": 15}, "ground_state": {"method": "r²SCAN", "program": "dft", "energy_above_hull_meV_per_atom": 6, "magnetic_order": "none"}, "notes_on_the_results": {"notes": ["The free electrons' plasma energy is 4.33 eV (4.5 across c and 3.9 along c). The plasmon is given for light polarised across c, where the crystal conducts best. That polarisation's ε₁ first rises through zero at 1.00 eV, but with an ε₂ of 9.6 that is too damped to count as a plasmon. The lowest zero that is sharp, or has little loss, is the plasmon at 10.53 eV.", "Up to 8 eV, the mean ε₂ of the transitions between bands has local peaks of 23 at 1.6 eV and 8.0 at 6.3 eV. For light polarised across c, the ε₂ of the transitions between bands is already over 1 at 0.3 eV, the lowest energy that is looked at, so no onset is given. A clear window, in which it stays under 1 just above the plasmon, is looked for only where the plasmon lies under 5 eV.", "At 633 nm, depending on the polarisation, it reflects 51% across c and 46% along c, a contrast of 5 points.", "Between 0.5 and 5 eV, a small sphere of it in water absorbs with its most prominent peak at 0.97 eV, where its cross-section for each volume is 9.2 μm² per μm³ and ε is −2.0 + 9.5i for the polarisation that absorbs most. By 5 eV that cross-section has risen further, to 58. The sphere's plasmon needs ε₁ near −3.5 and a small ε₂.", "From 4.84 eV to 5.44 eV, ε₁ is negative for one polarisation and positive for another, and that is the widest of several such stretches. But to count as hyperbolic it has to be larger in size than ε₂ in both, and no such range is 0.05 eV wide. Within that stretch it comes nearest at 5.17 eV, where ε is −0.58 + 6.4i across c and 0.69 + 7.7i along c.", "The remaining notes are on the crystal's structure and ground state.", "The crystal lies 6 meV per atom above another structure of this formula, one from OQMD in space group Cmcm."]}, "run_times": {"this_property": ["r²SCAN single point with independent-particle optics (6 atoms, 486 k-points, 97 bands, k·p interpolation between the k-points): 51 s on 4 vCPUs (Intel Xeon)."]}}